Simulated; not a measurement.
{"material": "amorphous SiO₂/largely crystalline HfO₂ with an oxide layer of 75% V and 25% Sn", "family": "dipole layers between amorphous silica and largely crystalline hafnia", "design": {"dopant": "Sn", "codopant": "V", "share": 75}, "added_cations_1e14_per_cm2": {"Sn": 1.81, "V": 5.44}, "method": "Learned potentials made this structure. NEP89 quenched the two films, and PET-MAD relaxed them, and then, with every mass set to 25 u, melted the middle of the stack at 5000 K, held it at 3200 K for 4.5 ps, cooled it to 1400 K in 9 ps and then to 100 K, and relaxed it. r²SCAN at 500 eV (PAW, Γ point, dipole correction) then relaxed it for up to 12 steps, towards 0.12 eV/Å. Atoms tagged 0 stayed where the potentials put them, and those tagged 2 moved as one body. The undoped stacks' and crystalline oxides' values were calculated beforehand in the DFT code, with the same PAW files. A threshold shift is the vacuum step of a blank, which is the same stack with a layer of HfO₂, less this stack's.", "check_against_measurements": "This method missed its check: for six elements, differences between mean shifts were 0.32 V off, where 0.25 was allowed and predicting no change gives 0.44. That supports a large change's direction, and not its size. The other quantities are unchecked. No measured shift was compared for Sn. No measured shift was compared for V.", "limits": "There is no silicon channel, gate metal or fixed charge, and the layer was put at the interface by hand. The potentials have no explicit long-range electrostatics. PET-MAD's energies favour large dipoles more than r²SCAN's do, so it probably exaggerates differences between layers. The slab's free faces can set its gap. The melt's height is fixed by an assumed volume for each oxide, which the added thickness mostly repeats.", "note": "This is one small glass. Its step scatters from glass to glass by 0.6 to 1.2 V, depending on the layer, so only the mean of many is a prediction. A state's shares are as the DFT code divides it among the atoms, and another division would give other shares.", "zero_of_the_shifts": "The blank only adds HfO₂ to HfO₂, which should shift nothing, yet its vacuum step lies 0.26 ± 0.05 V from that of the stack with no layer, for an unknown cause. So the zero of these shifts is unsure by about that much, and those from the blank were mostly more negative than the measured ones. This layer's mean shift is negative from the blank and positive from the stack with no layer, so the calculation doesn't show which way it moves a threshold.", "threshold_shift_of_all_cells_V": {"mean": -0.144, "standard_error": 0.078, "cells": 119, "mean_from_the_stack_with_no_layer": 0.134}, "r2SCAN": {"vacuum_step_hafnia_less_silica_eV": -1.107, "slab_gap_eV": 2.107, "highest_filled_state_shares": {"Si": 0.0, "O": 0.95, "Hf": 0.05, "Sn": 0.0, "V": 0.0}, "lowest_empty_state_shares": {"Si": 0.01, "O": 0.28, "Hf": 0.02, "Sn": 0.02, "V": 0.68}, "threshold_shift_V": -0.688, "largest_force_left_eV_per_angstrom": 0.22, "dopants": {"Sn": {"effective_coordination_number": 4.66, "oxygen_bond_angstrom": 2.002, "share_of_its_oxygens_on_Si": 0.5, "share_of_its_oxygens_on_Hf": 0.4}, "V": {"effective_coordination_number": 3.81, "oxygen_bond_angstrom": 1.729, "share_of_its_oxygens_on_Si": 0.08, "share_of_its_oxygens_on_Hf": 0.73}}, "Si_O_Si_bridges": 44, "oxygens_on_one_Si": 8, "O_O_bonds": 0}, "structure_from_the_learned_potentials": {"cell_angstrom": [10.5, 10.5, 30.0], "elements": "Si O O Si O O Si O O O O O O O O O O O Si Si O Si O O O O Si Si O O Si O O Si Si O Si O Si Si O O O O Si Si O O O O O O O Si Si O O O Si Si Si O O Si O O O Si O O O Si O O O O Hf O O O O Hf O O O O Hf O O O O O O Hf O Hf O O Hf O O O O Hf Hf Hf Hf Hf O Hf Hf Hf Hf O Hf Hf Hf O Hf O O O O Hf O Hf O O O O O O O O O O Hf O O Hf O Hf O O O Sn O O O O O V O V O V Sn V O O O O O O O O V O V O O", "tags": "001001101000110110010000100110111011001001111000011011011100100101110101111211211112112222121222212212221121211121221122111221112212122211222112111111111111111111111111111", "positions_angstrom": [[9.808, 4.388, 6.2], [6.827, 3.411, 7.994], [9.785, 6.959, 12.299], [0.954, 9.727, 6.647], [6.502, 7.398, 5.651], [4.939, 6.795, 10.094], [3.025, 4.508, 9.372], [2.878, 5.903, 8.556], [8.675, 7.58, 9.967], [0.759, 0.532, 5.662], [5.803, 4.938, 6.203], [9.678, 7.114, 7.655], [5.505, 5.447, 12.593], [4.339, 1.056, 11.746], [9.866, 4.404, 7.815], [3.139, 8.386, 9.456], [9.71, 1.354, 12.097], [4.779, 7.23, 7.488], [6.358, 0.833, 6.635], [8.665, 0.304, 11.41], [8.28, 4.0, 5.806], [10.03, 7.358, 6.092], [0.396, 3.266, 5.707], [7.738, 0.859, 7.534], [6.137, 4.592, 10.286], [0.888, 8.255, 5.966], [6.811, 3.658, 6.397], [10.054, 7.1, 10.691], [2.291, 9.982, 11.366], [4.859, 0.7, 7.352], [0.042, 4.235, 9.271], [3.042, 7.59, 12.114], [5.965, 2.838, 12.662], [3.263, 0.778, 7.786], [5.821, 3.417, 9.239], [3.5, 4.81, 10.913], [3.914, 7.117, 8.832], [10.159, 9.804, 7.669], [5.855, 1.63, 11.586], [6.037, 6.415, 6.847], [4.265, 3.652, 8.813], [0.4, 3.698, 12.709], [6.0, 2.034, 10.022], [1.606, 3.828, 9.154], [5.003, 5.483, 11.045], [0.844, 1.93, 6.512], [7.196, 6.24, 8.005], [6.655, 10.052, 5.654], [10.175, 5.834, 5.525], [1.765, 1.982, 11.379], [10.369, 5.594, 10.162], [2.39, 1.992, 7.075], [0.844, 8.014, 10.514], [2.915, 0.908, 10.972], [7.415, 8.677, 6.049], [7.024, 7.836, 13.252], [10.0, 3.072, 10.255], [3.182, 0.969, 9.378], [9.21, 0.554, 8.181], [8.287, 7.394, 8.424], [0.238, 2.494, 11.6], [6.299, 2.237, 5.791], [8.869, 8.301, 5.404], [2.36, 8.458, 10.895], [10.222, 1.77, 7.712], [7.994, 4.436, 12.202], [7.106, 0.621, 11.787], [6.61, 4.276, 13.033], [7.6, 8.695, 7.691], [8.97, 0.328, 9.789], [2.43, 9.941, 7.315], [7.988, 5.26, 15.597], [4.628, 0.005, 18.966], [8.901, 6.465, 18.453], [4.336, 4.549, 19.267], [6.145, 8.899, 24.584], [2.471, 6.52, 16.545], [10.436, 7.995, 19.863], [2.647, 8.902, 24.586], [2.592, 4.691, 17.003], [9.794, 2.6, 20.248], [0.811, 1.243, 20.431], [8.895, 4.358, 16.585], [4.392, 6.496, 22.582], [3.741, 7.196, 18.052], [2.499, 7.569, 20.262], [4.39, 2.498, 24.158], [9.643, 6.46, 24.543], [0.894, 9.221, 22.773], [2.643, 3.647, 24.596], [6.093, 5.414, 21.041], [6.141, 1.205, 24.529], [7.023, 4.363, 14.602], [2.644, 10.336, 23.053], [0.886, 1.25, 22.573], [6.146, 10.336, 23.056], [4.389, 1.246, 22.573], [6.161, 0.094, 20.954], [9.645, 10.34, 23.059], [9.645, 8.904, 24.591], [9.603, 5.502, 21.02], [4.394, 9.219, 22.767], [7.894, 1.249, 22.577], [4.395, 7.752, 24.163], [1.315, 0.77, 17.043], [8.054, 1.419, 20.31], [0.891, 2.498, 24.163], [2.488, 3.787, 18.832], [6.138, 3.647, 24.586], [0.923, 6.288, 20.517], [7.84, 6.196, 20.335], [9.579, 3.672, 18.349], [7.896, 7.752, 24.164], [4.879, 8.345, 20.097], [6.142, 5.087, 23.062], [2.642, 5.088, 23.069], [3.0, 9.216, 19.227], [5.855, 0.789, 16.594], [0.894, 7.754, 24.168], [9.642, 1.208, 24.534], [2.515, 2.459, 20.463], [2.783, 10.45, 20.891], [7.472, 0.067, 18.932], [9.644, 5.09, 23.07], [7.897, 6.498, 22.581], [8.174, 0.234, 16.968], [8.584, 1.92, 18.093], [9.587, 0.17, 20.933], [7.894, 3.972, 22.776], [7.898, 9.221, 22.771], [2.628, 5.181, 20.906], [2.644, 6.459, 24.539], [6.122, 2.551, 20.073], [2.64, 1.205, 24.524], [0.893, 3.974, 22.781], [6.147, 6.456, 24.534], [4.324, 6.355, 20.326], [6.11, 6.143, 18.815], [4.389, 3.969, 22.771], [7.892, 2.501, 24.163], [9.641, 3.649, 24.595], [4.372, 1.442, 20.393], [1.879, 6.817, 14.573], [0.89, 6.501, 22.585], [8.955, 9.399, 12.172], [9.623, 5.116, 12.983], [6.126, 3.667, 17.445], [10.047, 0.633, 16.266], [1.197, 10.413, 18.892], [7.12, 6.465, 16.165], [0.884, 7.411, 17.362], [4.264, 0.879, 17.162], [8.317, 9.346, 14.921], [8.475, 8.36, 13.581], [7.883, 4.307, 19.36], [6.094, 4.088, 18.955], [5.58, 7.137, 17.109], [6.336, 9.255, 19.564], [3.892, 2.179, 18.365], [3.009, 9.898, 17.241], [3.066, 1.497, 16.087], [9.111, 9.095, 17.614], [0.744, 4.88, 19.023], [2.927, 9.201, 14.277], [4.251, 7.103, 15.452], [6.308, 8.84, 17.781], [9.927, 7.781, 18.26], [0.966, 2.455, 18.097], [3.209, 7.691, 13.944], [9.078, 6.075, 14.614], [7.472, 8.208, 20.214]]}, "structure_after_r2SCAN": {"cell_angstrom": [10.5, 10.5, 30.0], "elements": "Si O O Si O O Si O O O O O O O O O O O Si Si O Si O O O O Si Si O O Si O O Si Si O Si O Si Si O O O O Si Si O O O O O O O Si Si O O O Si Si Si O O Si O O O Si O O O Si O O O O Hf O O O O Hf O O O O Hf O O O O O O Hf O Hf O O Hf O O O O Hf Hf Hf Hf Hf O Hf Hf Hf Hf O Hf Hf Hf O Hf O O O O Hf O Hf O O O O O O O O O O Hf O O Hf O Hf O O O Sn O O O O O V O V O V Sn V O O O O O O O O V O V O O", "tags": "001001101000110110010000100110111011001001111000011011011100100101110101111211211112112222121222212212221121211121221122111221112212122211222112111111111111111111111111111", "positions_angstrom": [[9.808, 4.388, 6.2], [6.827, 3.411, 7.994], [9.778, 6.996, 12.243], [0.954, 9.727, 6.647], [6.502, 7.398, 5.651], [4.92, 6.809, 10.101], [3.02, 4.503, 9.362], [2.878, 5.903, 8.556], [8.586, 7.539, 9.977], [0.759, 0.532, 5.662], [5.803, 4.938, 6.203], [9.678, 7.114, 7.655], [5.548, 5.418, 12.522], [4.289, 1.087, 11.724], [9.866, 4.404, 7.815], [3.083, 8.373, 9.409], [9.606, 1.385, 12.08], [4.779, 7.23, 7.488], [6.358, 0.833, 6.635], [8.624, 0.279, 11.398], [8.28, 4.0, 5.806], [10.03, 7.358, 6.092], [0.396, 3.266, 5.707], [7.738, 0.859, 7.534], [6.154, 4.572, 10.252], [0.888, 8.255, 5.966], [6.811, 3.658, 6.397], [10.0, 7.112, 10.643], [2.312, 9.94, 11.367], [4.859, 0.7, 7.352], [0.051, 4.258, 9.269], [2.605, 7.381, 11.925], [6.069, 2.816, 12.464], [3.263, 0.778, 7.786], [5.813, 3.393, 9.219], [3.514, 4.796, 10.898], [3.914, 7.117, 8.832], [10.159, 9.804, 7.669], [5.827, 1.568, 11.487], [6.037, 6.415, 6.847], [4.265, 3.652, 8.813], [0.349, 3.687, 12.753], [5.956, 1.97, 9.926], [1.608, 3.813, 9.145], [5.018, 5.471, 11.006], [0.844, 1.93, 6.512], [7.196, 6.24, 8.005], [6.655, 10.052, 5.654], [10.175, 5.834, 5.525], [1.673, 1.937, 11.376], [10.457, 5.659, 10.092], [2.39, 1.992, 7.075], [0.647, 8.191, 10.328], [2.858, 0.906, 10.969], [7.415, 8.677, 6.049], [6.842, 7.819, 12.649], [9.978, 3.124, 10.26], [3.141, 0.958, 9.378], [9.21, 0.554, 8.181], [8.287, 7.394, 8.424], [0.161, 2.52, 11.623], [6.299, 2.237, 5.791], [8.869, 8.301, 5.404], [2.176, 8.478, 10.749], [10.222, 1.77, 7.712], [8.141, 4.554, 12.229], [7.035, 0.516, 11.693], [6.683, 4.252, 12.862], [7.6, 8.695, 7.691], [8.97, 0.304, 9.784], [2.43, 9.941, 7.315], [7.582, 5.336, 15.382], [3.877, -0.271, 18.52], [8.068, 6.439, 18.073], [3.594, 4.276, 18.857], [5.367, 8.602, 24.144], [1.629, 6.124, 16.241], [9.672, 7.775, 19.58], [1.869, 8.605, 24.146], [1.79, 4.322, 16.667], [8.969, 2.306, 19.875], [0.034, 0.944, 19.965], [8.545, 4.492, 16.363], [3.614, 6.199, 22.142], [2.991, 6.849, 17.588], [1.744, 7.268, 19.792], [3.612, 2.201, 23.718], [8.866, 6.163, 24.103], [0.116, 8.924, 22.333], [1.866, 3.35, 24.155], [5.335, 5.135, 20.6], [5.363, 0.908, 24.089], [6.886, 4.214, 14.455], [1.866, 10.039, 22.612], [0.108, 0.954, 22.133], [5.368, 10.04, 22.616], [3.612, 0.949, 22.132], [5.383, -0.174, 20.514], [8.867, 10.043, 22.619], [8.867, 8.607, 24.15], [8.824, 5.23, 20.57], [3.617, 8.922, 22.327], [7.116, 0.952, 22.136], [3.618, 7.455, 23.722], [0.574, 0.522, 16.627], [7.263, 1.115, 19.929], [0.113, 2.201, 23.723], [1.741, 3.494, 18.56], [5.361, 3.35, 24.145], [0.156, 6.021, 20.097], [7.068, 5.966, 19.919], [8.858, 3.381, 18.007], [7.119, 7.456, 23.723], [4.101, 8.067, 19.618], [5.364, 4.79, 22.622], [1.864, 4.791, 22.628], [2.233, 8.936, 18.78], [5.045, 0.558, 16.138], [0.116, 7.458, 23.728], [8.864, 0.911, 24.093], [1.756, 2.154, 20.128], [2.015, 10.149, 20.442], [6.672, -0.141, 18.463], [8.866, 4.793, 22.629], [7.119, 6.202, 22.14], [7.471, 0.033, 16.487], [7.834, 1.735, 17.565], [8.816, -0.129, 20.479], [7.117, 3.676, 22.336], [7.12, 8.924, 22.33], [1.864, 4.886, 20.467], [1.866, 6.162, 24.099], [5.366, 2.288, 19.642], [1.862, 0.908, 24.084], [0.115, 3.677, 22.341], [5.369, 6.16, 24.093], [3.57, 6.086, 19.9], [5.345, 5.868, 18.382], [3.611, 3.673, 22.33], [7.114, 2.204, 23.722], [8.863, 3.352, 24.155], [3.623, 1.144, 19.973], [1.024, 6.108, 14.193], [0.112, 6.204, 22.145], [8.927, 9.414, 12.227], [9.754, 5.248, 13.152], [5.354, 3.401, 17.025], [9.347, 0.483, 15.794], [0.432, 10.086, 18.451], [6.428, 6.373, 15.745], [0.147, 7.13, 17.1], [3.488, 0.627, 16.739], [7.583, 9.223, 14.683], [8.137, 8.274, 13.4], [7.132, 4.11, 18.897], [5.353, 3.82, 18.539], [4.829, 6.85, 16.696], [5.555, 9.021, 19.067], [3.089, 1.894, 17.989], [2.267, 9.622, 16.793], [2.287, 1.258, 15.664], [8.495, 9.034, 17.293], [-0.002, 4.594, 18.656], [1.725, 8.697, 14.07], [3.412, 6.811, 15.024], [5.518, 8.579, 17.313], [9.192, 7.662, 17.966], [0.203, 2.113, 17.854], [2.297, 7.284, 13.672], [8.62, 6.313, 14.468], [6.664, 7.983, 19.778]]}, "run_times": ["melt and quench of 2 cells with the learned potential PET-MAD, 64 runs (171 atoms): 2,137 to 6,844 s each on 4 vCPUs (AMD EPYC, Intel Xeon).", "r²SCAN relaxation, 128 runs (171 atoms): 112 to 1,856 s each on 16 vCPUs (AMD EPYC, Intel Xeon).", "HSE06 single point, 4 runs (171 atoms): 634 to 1,281 s each on 16 vCPUs (AMD EPYC, Intel Xeon)."]}